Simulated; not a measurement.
{"formula": "Sb3AsS6", "space_group": "Pmc2_1", "property": "Pockels effect", "method": {"name": "r²SCAN perturbation theory for χ⁽²⁾, the Raman tensors and the Born charges, and r²SCAN+rVV10 finite displacements for the vibrations at Γ, in a clamped cell at 0 K and at low optical frequency", "program": "The DFT code, with our own scripts for combining those by Veithen, Gonze and Ghosez's formula", "known_error": "In our tests on three crystals whose gaps in r²SCAN are under 1.5 eV, CdSe's r was 0.9 times the measured one, GaAs's 1.4 times, and CuCl's had the wrong sign."}, "notes": ["r is in Voigt's notation, with x, y and z along a, b and c. Symmetry gives the entries that aren't listed, and all change sign in the inverted crystal.", "Each largest value is over all polarisations of the light and directions of the field. The field's sense, which isn't given, is the one that makes r positive, and its parts' signs follow that.", "A field E changes the refractive index n by −n³rE/2.", "The values leave out spin–orbit coupling.", "The remaining notes are on the crystal's structure and ground state.", "Without spin–orbit coupling, a narrow gap in r²SCAN+rVV10 of a compound of Sb, Te, Hg or Tl can be too wide as well as too narrow."], "caution": "Some of these results are doubtful; see the notes after them.", "values": {"largest_r_pm_per_V": 35.4, "largest_n3r_pm_per_V": 1297, "largest_n3r_over_the_permittivity_along_the_field_pm_per_V": 14.9, "of_the_largest_r": {"light_polarised": "at θ = 45° from z and φ = 0° from x", "field": "along a", "electrons_part_pm_per_V": 2.53, "ions_part_pm_per_V": 32.9, "clamped_permittivity_along_the_field": 178.0, "vibrations_that_give_most": [{"frequency_cm-1": 42, "part_pm_per_V": 16.2, "kinetic_energy": "89% on Sb"}, {"frequency_cm-1": 100, "part_pm_per_V": 12.7, "kinetic_energy": "68% on S and 28% on Sb"}]}, "of_the_largest_n3r": {"light_polarised": "at θ = 58° from z and φ = 0° from x", "field": "along a", "refractive_index": 3.439, "r_pm_per_V": 31.9, "electrons_part_pm_per_V": 2.29, "ions_part_pm_per_V": 29.6, "vibrations_that_give_most": [{"frequency_cm-1": 42, "part_pm_per_V": 14.6, "kinetic_energy": "89% on Sb"}, {"frequency_cm-1": 100, "part_pm_per_V": 11.4, "kinetic_energy": "68% on S and 28% on Sb"}]}, "of_the_largest_n3r_over_the_permittivity": {"light_polarised": "at θ = 56° from z and φ = 0° from x", "field": "at θ = 15° from z and φ = 180° from x", "refractive_index": 3.412, "r_pm_per_V": 8.54, "electrons_part_pm_per_V": -0.16, "ions_part_pm_per_V": 8.7, "clamped_permittivity_along_the_field": 22.8, "vibrations_that_give_most": [{"frequency_cm-1": 42, "part_pm_per_V": 3.89, "kinetic_energy": "89% on Sb"}, {"frequency_cm-1": 100, "part_pm_per_V": 3.05, "kinetic_energy": "68% on S and 28% on Sb"}]}, "r_pm_per_V": {"r51": -35.4, "r42": 6.27, "r23": 1.04, "r33": 0.93, "r13": -0.32}, "electrons_parts_pm_per_V": {"r51": -2.54, "r42": 0.59, "r23": 0.39, "r33": 0.44, "r13": -1.34}, "ions_parts_pm_per_V": {"r51": -32.9, "r42": 5.68, "r23": 0.64, "r33": 0.49, "r13": 1.02}, "refractive_indices_for_light_polarised": {"along a": 3.85, "along b": 3.439, "along c": 2.797}}, "structure": {"cell": {"a": 3.765, "b": 11.055, "c": 11.539}, "sites": [["Sb", "2a", 0, 0.083, 0], ["Sb", "2a", 0, 0.2863, 0.32], ["Sb", "2b", 0.5, 0.2232, 0.6127], ["As", "2b", 0.5, 0.4294, 0.9163], ["S", "2a", 0, 0.0628, 0.6704], ["S", "2a", 0, 0.3145, 0.8452], ["S", "2a", 0, 0.3838, 0.5119], ["S", "2b", 0.5, 0.1324, 0.4167], ["S", "2b", 0.5, 0.1967, 0.0948], ["S", "2b", 0.5, 0.4496, 0.2571]], "relaxed_in": "r²SCAN+rVV10", "starting_structure": "a calculated one from the Materials Project"}, "ground_state": {"method": "r²SCAN+rVV10", "program": "dft", "energy_above_hull_meV_per_atom": 20, "magnetic_order": "none"}, "notes_on_the_results": {"notes": ["The electrons' response keeps r²SCAN's own gap, which is about 1.1 eV on its k-mesh, though a mesh can miss the band edges. The cell is clamped, as above its acoustic resonances, so the part that a piezoelectric strain adds is left out.", "The k-points, the basis and the real-space grids leave an error of up to about 26% of the largest entry of χ⁽²⁾ or of the Raman tensors. That is the program's own bound, whose part from the k-points was 2 to 25 times the true error in our tests."]}, "run_times": {"this_property": ["r²SCAN DFPT Raman tensors and χ⁽²⁾ with their ground state (20 atoms, 24 k-points, 576-point k-mesh for the field's response in a reduced basis): 42 min on 32 vCPUs (AMD EPYC).", "r²SCAN DFPT Raman tensors and χ⁽²⁾ with their ground state (20 atoms, 72 k-points, 576-point k-mesh for the field's response in a reduced basis): 65 min on 16 vCPUs (AMD EPYC).", "r²SCAN+rVV10 finite-difference Γ-point phonons with their ground state, 2 runs (20 atoms): 12 min (48 k-points) and 20 min (216 k-points) on 16 vCPUs (AMD EPYC).", "r²SCAN DFPT permittivity and Born charges with their ground state (20 atoms, 48 k-points, 320-point k-mesh for the field's response in a reduced basis): 8.0 min on 16 vCPUs (AMD EPYC).", "r²SCAN DFPT permittivity and Born charges with their ground state (20 atoms, 216 k-points, 864-point k-mesh for the field's response in a reduced basis): 14 min on 32 vCPUs (AMD EPYC).", "Together these used 58 vCPU-hours."]}}